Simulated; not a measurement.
{"formula": "CaNi2Zn2", "space_group": "I4/mmm", "property": "optical response and colour of a metal", "method": {"name": "r²SCAN", "program": "dft", "known_error": "In our tests on 21 metals, its reflectance near 633 nm missed the measured one by 4 percentage points in the median, but by 19 to 28 in copper, TiN and AuAl₂, and in an earlier test by 38 in VN."}, "notes": ["The spectrum is that of independent particles, without local fields or spin–orbit coupling. The free electrons' damping isn't calculated, but taken as 0.1 eV. The transitions between bands are smeared by 0.1 eV, and their lifetimes, which would smooth peaks and dips, are left out.", "A reflectance is a flat surface's at normal incidence, and the colour is that of its mirror reflection in daylight. They and ε are means over polarisations. The film is free-standing and has that mean ε, and the sunlight is AM1.5G. The sphere is far smaller than the wavelength, and a value for a range is a mean over photon energy. The dip is the lowest clear local minimum from 390 to 750 nm, and its place is only rough.", "The lowest plasmon is taken as the first energy at which ε₁ rises through zero with an ε₂ under 2, or under 5 if that zero is sharp. The strongest peak of energy loss can lie far higher. Over 8 eV ε₁ often grazes zero, so the plasmon can be many eV wide, and another zero could have counted. Its energy hasn't been tested against measurement."], "values": {"unscreened_plasma_energy_of_free_electrons_eV": 4.1, "least_unscreened_plasma_energy_over_polarisations_eV": 3.27, "polarisation_of_plasmon_and_onset": "across c", "lowest_plasmon_eV": 11.56, "interband_onset_eV": null, "reflectance_percent": {"450 nm": 53, "550 nm": 60, "633 nm": 64, "650 nm": 65}, "permittivity_at_633_nm": {"ε1": -9.4, "ε2": 14}, "dip_in_reflectance": {"wavelength_nm": 420, "reflectance_percent": 48}, "interband_ε2": {"0.5 eV": 74, "0.75 eV": 69, "1 eV": 45, "1.25 eV": 34, "1.5 eV": 22, "2 eV": 13, "3 eV": 9.2, "5 eV": 2.9}, "plasmonic_quality_−ε1/ε2_at_633_nm": 0.69, "colour_CIELAB": {"L*": 82, "a*": 0, "b*": 7, "C*": 7}, "sunlight_absorbed_by_an_opaque_piece_percent": 33, "daylight_through_a_10_nm_film_percent": 33, "width_of_hyperbolic_range_eV": 0.0, "absorption_of_a_small_sphere_in_water_um2_per_um3": {"400 to 700 nm": 23, "700 to 1350 nm": 4.3}, "mean_interband_ε2_from_800_to_2500_nm": 47}, "structure": {"cell": {"a": 4.021, "c": 20.066}, "sites": [["Ca", "4e", 0, 0, 0.1304], ["Ni", "4d", 0, 0.5, 0.25], ["Ni", "4e", 0, 0, 0.4356], ["Zn", "4c", 0, 0.5, 0], ["Zn", "4e", 0, 0, 0.3151]], "relaxed_in": "r²SCAN", "starting_structure": "a calculated one from the Alexandria database"}, "ground_state": {"method": "r²SCAN", "program": "dft", "energy_above_hull_meV_per_atom": 68, "magnetic_order": "none"}, "notes_on_the_results": {"notes": ["The free electrons' plasma energy is 4.10 eV (4.5 across c and 3.3 along c). The plasmon is given for light polarised across c, where the crystal conducts best. That polarisation's ε₁ first rises through zero at 6.35 eV, but with an ε₂ of 2.5 that is too damped to count as a plasmon. With such a loss a zero counts only if its width is under a fifth of its energy, and this one's width is 3.03 eV. The lowest zero that is sharp, or has little loss, is the plasmon at 11.56 eV.", "For light polarised across c, the ε₂ of the transitions between bands is already over 1 at 0.3 eV, the lowest energy that is looked at, so no onset is given. A clear window, in which it stays under 1 just above the plasmon, is looked for only where the plasmon lies under 5 eV.", "Between 0.5 and 5 eV, a small sphere of it in water absorbs with its most prominent peak at 4.91 eV, where its cross-section for each volume is 148 μm² per μm³ and ε is −2.2 + 2.8i for the polarisation that absorbs most. The sphere's plasmon needs ε₁ near −3.5 and a small ε₂.", "From 0.41 eV to 0.72 eV, ε₁ is negative for one polarisation and positive for another, and that is the widest of several such stretches. But to count as hyperbolic it has to be larger in size than ε₂ in both, and no such range is 0.05 eV wide. Within that stretch it comes nearest at 0.56 eV, where ε is −59 + 77i across c and 37 + 83i along c."]}, "run_times": {"this_property": ["r²SCAN single point with independent-particle optics (10 atoms, 512 k-points, 151 bands, k·p interpolation between the k-points): 2.6 min on 4 vCPUs (AMD EPYC)."]}}